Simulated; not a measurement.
{"formula": "Sc(TeO3)F", "space_group": "Pnna", "property": "point defect", "of": {"defect": "Te on Sc's site", "site_is_one_of": [["Sc", "4c", 0.25, 0, 0.1776], ["Sc", "4d", 0.072, 0.25, 0.25]]}, "method": {"name": "HSE06 supercell at one k-point, with the atoms held where r²SCAN left them after a search in PBEsol, and corrected for its size", "program": "VASP 6.6.1, with our DFT code for the band gap and the permittivities, and pydefect 0.10.1 for the correction"}, "notes": ["Only the nearest neighbours are listed, so longer bonds may be left out.", "The remaining notes are on the crystal's structure and ground state.", "The gap in r²SCAN is typically 20 to 30% too narrow, by our tests."], "caution": "Some of these results are doubtful; see the notes after them.", "values": {"host_band_gap_eV": 4.59, "stable_charges": [1, -1], "transition_levels": [{"charges": "+1/-1", "above_valence_band_eV": 2.88, "below_conduction_band_eV": 1.71}]}, "structure": {"cell": {"a": 5.796, "b": 22.125, "c": 5.538}, "sites": [["Sc", "4c", 0.25, 0, 0.1776], ["Sc", "4d", 0.072, 0.25, 0.25], ["Te", "8e", 0.2067, 0.6076, 0.8046], ["O", "8e", 0.0455, 0.1606, 0.3508], ["O", "8e", 0.0561, 0.5505, 0.5948], ["O", "8e", 0.1367, 0.5608, 0.0749], ["F", "8e", 0.1849, 0.7315, 0.5019]], "relaxed_in": "r²SCAN", "starting_structure": "a measured one from the Crystallography Open Database"}, "ground_state": {"method": "r²SCAN", "program": "our DFT code", "energy_above_hull_meV_per_atom": 0, "magnetic_order": "none"}, "notes_on_the_results": {"notes": ["Charges from +3 to −1 were calculated, in a supercell of 192 atoms whose images lie 11.6 Å apart. There, at one mean-value k-point, away from Γ, VASP relaxed 20 defect structures with PBEsol, and then, with r²SCAN, the best at each charge that the defect held. A relaxation stops, often at its first step in the second functional, once it is predicted to gain under 4 meV more in the first or 8 meV in the second, and that gain is counted. One that runs out of steps may have up to 50 meV left. The size correction (after Kumagai and Oba) uses a static permittivity taken as 11.1 to 14.3 by axis. In our DFT code's perturbation theory with r²SCAN a polar vibration is too near zero in frequency to fix the permittivity, and that vibration is taken as real and very soft.", "VASP then ran HSE06 on three of the defect's structures and on the perfect cell, with the atoms held. Those are the states that were stable in r²SCAN or might become so, and the hybrid hasn't tested any other charge. The valence-band top is the perfect cell's highest level, moved by r²SCAN's step from its k-point to the true top, and the gap of 4.6 eV is HSE06's by our DFT code. These values leave out spin–orbit coupling, which narrows the ground state's gap by 0.02 eV.", "As the Fermi level rises through the gap, the defect's charge goes from +1 to −1. (+1/−1) lies 2.88 eV above the valence-band top and 1.71 eV below the conduction-band bottom. It takes more than one electron at once (negative U), and there the charge 0 lies 0.12 eV higher.", "Counting from the valence-band top, the study from r²SCAN's energies, in the same gap, has (+1/−1) at 2.80 eV.", "At a charge of +1, it has 2 O at 2.01 Å and 4 F at 2.02 to 2.25 Å, where Sc had 4 F at 2.02 to 2.07 Å and 2 O at 2.06 Å. At a charge of −1, it has 2 O at 2.08 to 2.28 Å and 2 F at 2.18 Å, where Sc had 4 F at 2.02 to 2.07 Å and 2 O at 2.06 Å (of which 2 F are now 2.97 Å away), and 2 F atoms have moved 1.2 to 1.3 Å away from the defect's site.", "It didn't settle on every site, so a lower one may have been missed.", "HSE06 often makes so wide a gap too narrow, by a few tenths of an eV or, in the widest, by over 2 eV, so levels may lie further from one edge or both than is given, and one just inside the true gap may be missed."], "on_the_method": {"known_error": "This sort of defect wasn't checked systematically, but donors' levels deeper than 0.1 eV were 0.3 eV from measured ones on average, and anion vacancies' 0.5 eV."}}, "run_times": {"this_property": ["Our DFT code, r²SCAN single point (48 atoms, 18 k-points): 24 s on 4 vCPUs (Intel Xeon).", "Our DFT code, HSE06 single point with band energies (48 atoms, 12 k-points, bands at 1 k-point): 3.4 min on 32 vCPUs (Intel Xeon).", "Our DFT code, r²SCAN single point with band energies (48 atoms, 30 k-points, bands at 4 k-points): 24 s on 16 vCPUs (Intel Xeon).", "Our DFT code, r²SCAN DFPT Γ-point phonons, permittivity and Born charges with their ground state (48 atoms, 18 k-points, further k-points of its own for the field's response): 3.6 min on 16 vCPUs (AMD EPYC).", "pydefect, finite-size charge corrections, 20 runs: 2 to 6 s each on 4 vCPUs, summing to 64 s.", "Its runs, timed or not, include those on the perfect crystal, and the semilocal search for the defect's structures."]}}